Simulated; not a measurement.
{"formula": "Hf2Zr2O", "space_group": "P4/mmm", "property": "relaxed structure and formation energy", "method": {"name": "r²SCAN", "program": "dft", "known_error": "On compounds other than oxides and halides in our tests, it missed measured formation enthalpies by 0.06 eV per atom and volumes by 1.6% on average. Its competing phases and elements may have used one too. Put on one zero, their energies agreed within 0.13 meV per atom in nine of ten, but about one magnetic run in fifty ended in another state."}, "notes": ["A learned potential took the relaxation's first steps, and DFT finished it. No distortion of lower symmetry was looked for, except any that an order of spins or orbitals brings, so the crystal may be unstable against one.", "The values with spin–orbit coupling rest on a further run, with no atom moved. All the others leave it out.", "The hull is built from a list of measured and predicted phases of these elements, in the same method. Most of those were relaxed by a learned potential and then loosely by DFT, which in a few left the potential's cell as it was.", "In our tests the cohesive energies of 22 transition metals missed by 0.4 eV per atom on average, and a compound carries its elements' errors in proportion.", "The states at the Fermi level are averaged over about 0.1 eV.", "A label such as Hf1 counts that element's sites, in the structure's order.", "The formation energy is relative to hcp Hf, ω-Zr (lower in r²SCAN than its usual form) and O₂ molecules.", "Our list of phases has no other structure of this formula, so none was compared."], "structure": {"cell": {"a": 4.562, "c": 4.44}, "sites": [["Hf", "1a", 0, 0, 0], ["Hf", "1c", 0.5, 0.5, 0], ["Zr", "2e", 0, 0.5, 0.5], ["O", "1b", 0, 0, 0.5]], "relaxed_in": "r²SCAN", "before_relaxation": {"source": "a calculated one from the Alexandria database", "space_group": "P4/mmm", "cell": {"a": 4.589, "c": 4.432}, "sites": [["Hf", "1a", 0, 0, 0], ["Hf", "1c", 0.5, 0.5, 0], ["Zr", "2e", 0, 0.5, 0.5], ["O", "1b", 0, 0, 0.5]]}}, "values": {"formation_energy_eV_per_atom": -1.159, "energy_above_hull_meV_per_atom": 55, "cohesive_energy_eV_per_atom": 6.55, "band_gap_eV": 0.0, "states_at_fermi_level_per_eV_per_atom": 0.67, "unenhanced_sommerfeld_coefficient_mJ_per_K2_per_mol_of_atoms": 1.57, "density_g_per_cm3": 9.98, "volume_Å3_per_atom": 18.48, "magnetic_order": "none", "formation_energy_with_spin_orbit_eV_per_atom": -1.161, "band_gap_with_spin_orbit_eV": 0.0, "states_at_fermi_level_with_spin_orbit_per_eV_per_atom": 0.67, "dimensions_of_bonding": 3, "is_polar": false, "nearest_neighbours_Å": {"Hf–O": 2.22, "Zr–O": 2.28, "Hf–Zr": 3.18}, "neighbours": {"Hf1": "2 O at 2.22 Å (180° apart), 8 Zr at 3.18 Å and 4 Hf at 3.23 Å", "Hf2": "8 Zr at 3.18 Å and 4 Hf at 3.23 Å [cuboctahedron]", "Zr": "2 O at 2.28 Å (180° apart), 8 Hf at 3.18 Å and 4 Zr at 3.23 Å", "O": "2 Hf at 2.22 Å and 4 Zr at 2.28 Å [OHf₂Zr₄ octahedron]"}, "lowest_mixture_of_other_formulas": [{"formula": "Zr3O", "space_group": "R-3c", "share_of_atoms": 0.533, "formation_energy_eV_per_atom": -1.52, "structure_is_from": "the Materials Project"}, {"formula": "Hf6O", "space_group": "P-31c", "share_of_atoms": 0.467, "formation_energy_eV_per_atom": -0.865, "structure_is_by_analogy": true}], "energy_above_that_mixture_meV_per_atom": 55}, "notes_on_the_results": {"notes": ["No lower state came from starting with parallel or opposed spins."]}, "run_times": {"relaxation_and_ground_state": ["The learned potential PET-MAD, first guess at the structure, which DFT may not use (5 atoms): 18 s on 4 vCPUs (Intel Xeon).", "r²SCAN single point, 13 runs: from 5 s (5 atoms, 320 k-points, light settings) to 26 s (10 atoms, 160 k-points, spin-polarised, light settings) on 4 vCPUs (AMD EPYC), summing to 2.8 min.", "r²SCAN relaxation, 2 runs (5 atoms, 5 steps): 15 s (384 k-points) and 18 s (972 k-points) on 4 vCPUs (AMD EPYC).", "r²SCAN single point with band energies (5 atoms, 432 k-points, bands at 228 k-points): 15 s on 4 vCPUs (AMD EPYC).", "r²SCAN single point with density of states (5 atoms, 250 k-points, 2,000-point k-mesh for the density of states): 13 s on 4 vCPUs (AMD EPYC).", "r²SCAN+SOC single point with density of states (5 atoms, 250 k-points, 2,000-point k-mesh for the density of states): 12 s on 16 vCPUs (AMD EPYC).", "Together these used 20 vCPU-minutes."]}}